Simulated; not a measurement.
{"material": "amorphous Zr₈₁Ta₁₉ oxide", "nominal_atomic_percent": {"O": 67.69, "Ta": 6.14, "Zr": 26.17}, "how_its_cells_were_made": "The learned potential PET-MAD-S 1.6 cooled 6 melts of about 99 atoms (starting temperature 3600 to 4000 K) at 80 to 270 K/ps, with its pressure corrected to DFT's, to 45% of their starting temperature, and then to 300 K in a few ps. VASP, in r²SCAN+rVV10 without spin, then relaxed each glass's atoms and volume at 0 K. Springs kept the hot anions from pairing. So fast a quench leaves more disorder than a real glass has, and the composition may really crystallise or unmix.", "cell": "Number 6 of 6. One cell's values scatter about the glass's.", "atoms_in_the_cell": {"O": 67, "Ta": 6, "Zr": 26}, "structure": {"method": "A learned potential's quench, last relaxed in r²SCAN+rVV10 by our DFT code.", "cubic_cell_side_angstrom": 10.609, "positions_angstrom": {"O": [[9.16, 0.05, 2.84], [4.35, 3.08, 10.32], [2.27, 8.05, 0.45], [9.06, 6.59, 6.03], [2.65, 0.82, 10.29], [6.31, 4.49, 9.58], [1.24, 10.17, 1.94], [8.64, 5.07, 8.56], [1.69, 2.79, 6.14], [0.18, 5.04, 1.7], [6.9, 8.27, 9.83], [10.24, 9.76, 7.02], [4.65, 8.7, 0.41], [7.49, 4.39, 1.34], [1.79, 8.35, 8.15], [8.24, 10.5, 0.05], [2.82, 6.08, 1.82], [10.02, 7.82, 1.65], [0.87, 1.42, 4.06], [0.4, 2.1, 1.28], [2.76, 5.64, 9.9], [3.11, 5.6, 7.37], [0.21, 6.44, 10.11], [0.07, 9.38, 10.01], [7.4, 9.77, 5.61], [4.57, 8.41, 5.77], [4.37, 0.7, 6.39], [5.98, 5.18, 3.75], [4.98, 6.57, 9.31], [1.31, 6.78, 5.69], [7.49, 8.49, 1.73], [6.26, 2.26, 4.32], [8.95, 7.72, 8.54], [1.88, 9.84, 5.11], [4.08, 3.53, 5.07], [0.37, 3.64, 9.82], [6.26, 1.53, 9.64], [1.17, 7.56, 3.27], [4.89, 0.47, 1.14], [3.52, 8.81, 2.97], [9.26, 2.84, 2.89], [4.86, 10.12, 8.68], [2.62, 3.27, 2.0], [0.58, 4.81, 7.41], [7.13, 1.83, 1.79], [5.22, 6.05, 1.45], [5.28, 3.27, 2.1], [6.86, 1.94, 6.98], [2.0, 4.66, 3.78], [5.82, 5.08, 6.88], [2.04, 0.75, 7.66], [10.31, 1.06, 8.9], [7.62, 4.02, 5.42], [10.47, 4.55, 4.89], [4.67, 2.96, 7.6], [3.57, 1.08, 3.54], [8.61, 5.68, 3.27], [9.38, 2.69, 7.25], [8.4, 2.73, 10.28], [2.56, 3.09, 8.79], [6.83, 7.55, 4.04], [8.18, 6.41, 0.19], [9.55, 8.62, 4.53], [3.81, 6.19, 4.65], [6.68, 7.64, 7.08], [6.02, 10.36, 3.49], [7.48, 10.17, 8.1]], "Ta": [[3.97, 6.93, 0.33], [6.26, 3.1, 0.29], [0.96, 6.79, 1.32], [5.28, 1.3, 2.85], [0.8, 9.97, 8.42], [5.84, 3.23, 6.03]], "Zr": [[1.47, 6.4, 8.41], [7.47, 3.65, 3.3], [8.66, 8.53, 6.71], [8.17, 1.41, 8.47], [0.66, 3.25, 3.07], [4.29, 4.62, 8.73], [2.06, 2.73, 0.21], [9.34, 4.67, 10.49], [7.14, 6.5, 2.16], [9.11, 1.36, 1.27], [2.8, 8.02, 4.65], [8.97, 8.42, 10.55], [2.1, 4.8, 5.75], [10.2, 6.57, 4.28], [3.95, 4.73, 3.0], [7.71, 9.35, 3.58], [7.09, 6.51, 8.85], [3.93, 1.36, 8.62], [0.37, 10.04, 3.63], [3.09, 9.85, 1.35], [5.72, 9.82, 6.77], [5.69, 6.62, 5.42], [6.18, 10.02, 10.28], [0.7, 2.62, 7.98], [2.61, 1.15, 5.36], [9.19, 4.59, 6.58]]}}, "density": {"method": "The volume that VASP's r²SCAN+rVV10 gave after the learned potential's quench.", "known_error": "It was 4% from the measured density (root mean square) in 45 oxide glasses and dense films.", "g_per_cm3": 6.3}, "thermal_conductivity": {"method": "Calculated by the harmonic theory of Allen and Feldman, in r²SCAN+rVV10 without spin, by our plane-wave PAW DFT code. That relaxed the cell's atoms again at its volume, to 0.003 eV/Å, and found its force constants by perturbation theory, at 500 eV and Γ. They were interpolated to 4×4×4 wavevectors, with the long-ranged forces of the Born charges. A mode's diffusivity sums its couplings to the others by the heat flux, and we gave that sum's delta function a Gaussian's standard deviation of 1.2 meV, which is four spacings of the lower half of the modes. The modes have Bose–Einstein statistics, and the structure is frozen at every temperature. Anharmonicity, the long free paths of sound waves, any electrons' heat and a film's interfaces are left out.", "known_error": "It usually reads low, and it failed its check on films. For about 55 bulk oxide glasses at room temperature, it gave a median 0.8 of the measured value, and 0.65 to 1.1 for eight in ten. About a quarter of those were measured as diffusivities, which we multiplied by our own heat capacities. For 19 oxide and nitride films the median was 0.8 too, but that range was 0.5 to 1.6, and it predicted the changes between one laboratory's films no better than assuming none. In–Zn and In–Ga–Zn oxides read 0.45 to 0.75, and no oxide of Hf or Zr could be checked. Other temperatures are nearly unchecked, and the cold values can be much lower still, as Si₃N₄'s was at 100 K.", "at_300_k_w_per_m_k": 1.01, "along_x_y_and_z_at_300_k_w_per_m_k": [1.09, 0.953, 0.989], "by_temperature_w_per_m_k": {"100 K": 0.475, "150 K": 0.682, "200 K": 0.831, "250 K": 0.937, "300 K": 1.01, "400 K": 1.1, "500 K": 1.15, "600 K": 1.18}}, "dielectric_response": {"method": "Perturbation theory in r²SCAN+rVV10 by our DFT code, on a shifted 2×2×2 mesh, with the ions' part from the harmonic modes at Γ. One soft mode can dominate that part in a cell.", "known_error": "These weren't themselves checked against measurements. In 356 oxide cells both constants were a median 2% above those of a method in VASP, whose static constant erred by about 25% against measured oxides. That one was 1.6 to 1.8 times too high for five of nine films with much La or Zr, and only 0.4 to 0.6 of the four highest measured constants, those of Nb₂O₅, SrTa₂O₆, LaLuO₃ and a bismuth borate.", "electronic_dielectric_constant": 4.88, "static_dielectric_constant": 31.5, "mean_born_charges_e": {"O": -2.6, "Ta": 6.02, "Zr": 5.32}}, "notes_on_the_results": {"remarks": ["2 of the 6 melts showed Bragg peaks at first, and ended amorphous only when cooled again, faster."]}, "run_times": ["r²SCAN+rVV10 relaxation, perturbation theory with a field and Allen–Feldman sums in our DFT code (99 atoms): 527 s on 16 vCPUs (AMD EPYC)."]}